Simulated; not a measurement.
{"defect": "a dangling bond on N, backed by three Ga", "passivant": "H", "place": "1.3 Å into the GaN from interface 2, the N face, (000-1), of GaN under Al₂SiO₅", "stack": "Al₂SiO₅ on GaN(0001)", "series": ["one dangling bond's passivants (at H168, a dangling bond on N, backed by three Ga) in a stack of Al₂SiO₅ on GaN(0001), by the passivant", "H on the dangling bonds in a stack of Al₂SiO₅ on GaN(0001)"], "model": "The clean cell has 275 atoms and is 11.5 × 11.5 Å in the plane. It repeats 13 Å of GaN and 11 Å of amorphous Al₂SiO₅, with no vacuum. The cell is a periodic stack of 13 Å of GaN(0001), at its own r²SCAN lattice in the plane, and 11 Å of amorphous Al₂SiO₅, of about 2.8 g/cm³. The channel's two faces have 14 Ga–O, 7 N–Al, 5 N–Si, 3 N–H and 1 Ga–H bonds. The film has just enough oxygen to close every shell. The learned potentials NEP89 and PET-MAD melted the film and cooled it over about 110 ps, with restraints that kept the faces' chosen bonds, the layers and a small dipole, and kept it from crystallising. It was chosen from several such quenches for a clean gap and a weak field in the channel, in r²SCAN. r²SCAN made and undid 12 defects in it, to let it settle, and relaxed its atoms and its period. A real interface has many local structures, and this is only one model.", "method": "Plane-wave PAW DFT in our DFT code, with waves that fade out about a cutoff of 510 eV and end at 561, the one k-point (¼, ¼, ¼) and 0.01 eV of Gaussian smearing. The meta-GGA r²SCAN and the screened hybrid HSE06 each relaxed all the atoms, at a fixed lattice. The learned potential PET-MAD, which knows no charge, relaxed 12 starts of the bare defect and 13 with the passivant, and proposed their forms. Rough neutral single points, and then the relaxed states' orbitals, suggested which charges could be stable with the Fermi level between about -0.9 and 4.8 eV on HSE06's scale below. No charge past ±4 was tried, nor past ±2 in a cell that differs from the clean one only by an O atom or an added H. r²SCAN relaxed the likeliest forms, and any that were built by rule, with the charge +1, 0 or −1 when bare and 0 with the passivant. In each charge that the passivated one held, it also relaxed any new form among the lowest two that another learned potential found from those forms and 32 or more distortions. HSE06 relaxed the lowest of them, and further starts. Each charge's lowest state was then solved again with a free spin and a search for lower electronic states. A charge counts only if it stays at the defect, and its periodic images are removed by this study's own solution of Komsa and Pasquarello's model for layered dielectrics. The single points are only of the charges that HSE06 holds. So small a cell can't show a shallow level. A layer's band edges are calculated apart, in the same functional on a k-mesh, and lined up by the potential at its inner atoms. They are the bulk material's, and lack a thin layer's confinement, though a monolayer's are those of the lone sheet. A crystal's have r²SCAN's shift from spin–orbit coupling, which nothing else has, and a glass's lie in the tails of its bands. No energy has vibrations or temperature.", "known_errors": "Against 10 measured activation energies of H₂'s reaction with dangling bonds and of the H's loss, with zero-point terms, HSE06 was 0.35 eV off on average (16% of their size). That missed our marks, but beat predicting no change between like cases. The others' mean misses were: HISS 0.36 eV (17%), r²SCAN 0.39 eV (18%). At the Si and Ge of a channel, its barriers counted from H₂ in the gas were on average 0.33 eV too low (21%), and its energies to free an H atom 0.48 eV too high (18%). Some of the measured barriers count from H₂ dissolved in the oxide, which could move that first error by 0.1 eV (6%) either way. Those are all in Si, SiGe, SiC or SiO₂, and no other material's, passivant's or step's energy was checked. r²SCAN's anharmonic X–H stretches were on average 2.6% from 12 measured ones, some of them on free surfaces. That failed our check, as it did no better between like cases than predicting no change. Against 10 measured levels of dangling bonds at Si and SiC under SiO₂, HSE06 was 0.58 eV off on average (28% of the gap). That failed our check, as it did no better between like cases than predicting no change. On Si its +1/0 levels were on average 0.31 eV too low (28%), and its 0/−1 levels 0.13 eV too high (12%). On SiC those of a C adatom over a second-layer C, which may not be the measured centre, were 2.01 eV too high (62%). On the hollow site, which was tried afterwards, its +1/0 level was 0.43 eV too low (13%), and its 0/−1 level 0.92 eV too high (28%). Against 46 measured levels of main-group defects in bulk crystals, placed in the middle of such stacks' channels, HSE06 gave a value for 43, and was 0.13 eV off on average (7% of the gap). That missed our marks, but beat predicting no change between like cases. Against 24 measured levels of transition metals placed likewise, HSE06 was 0.18 eV off on average (13% of the gap). That passed our check. Against 9 measured levels in insulators, which are less surely assigned, HSE06 gave a value for 7, and was 0.54 eV off on average (8% of the insulator's calculated gap), mostly too low. That missed our marks, but beat predicting no change between like cases. Against 36 measured valence offsets at insulators, HSE06 was 0.73 eV off on average (36% of their size), mostly too low. That missed our marks, but beat predicting no change between like cases. HSE06's isotropic hyperfine couplings were a median of 22% from 9 measured ones. That missed our marks, but beat predicting no change between like cases. A 4×4 k-mesh moved r²SCAN's formation energies of seven defects by up to 0.03 eV (about 1%) in a stack on Si that is 12 Å wide, and a Si vacancy's by 0.18 eV (about 5%) in one of 11 Å. The search for forms had one round unless the method says two, and it can miss a lower one, above all in a glass. After one round, a harder search put some charge over 0.1 eV lower in r²SCAN in 18 of 70 random defects, by 0.55 eV on average (19% of those formation energies) and up to 1.3. After two, a third round did so in 8 of 50 others, by 0.47 eV on average (23% of those formation energies) and up to 1.0. A state with fewer than two unpaired electrons had our DFT code's light search for lower electronic states, and its standard one lowered none of 180 such states. In 139 defects, VASP's r²SCAN levels on the same structures differed by 0.02 eV on average (0.8% of the first layer's HSE06 gap). In 73 cases drawn at random, a wider search from another seed found a passivated form over 0.1 eV lower in r²SCAN for 21, by up to 3.44 eV (74% of its binding energy). In 69 cases, VASP's r²SCAN binding energy on the same structures differed by 0.03 eV on average (0.5%).", "notes": ["The passivated site is the clean stack's own, which was built round this H.", "In each charge the search preferred forms in which the passivant stays as a cap on that atom. One with other bonds can be lower.", "The lone interstitial: In HSE06's charge +1 it brings the new bonds Ga55–H276 and N70–H276. In HSE06's charge −1 it brings the new bonds Ga46–H276, Ga55–H276 and Ga60–H276.", "With the passivant: No other charge was run, as no form had an orbital at the defect that could take one in that range. This cell can't show a shallow level."], "conventions": "Edges, levels and orbitals count from each functional's own valence edge of GaN, where that layer comes nearest to the bare defect, though a lone interstitial inside that layer counts from the edge at its own place. A built-in field makes that edge vary with depth, which moves any energy that changes the charge. A binding energy is what it takes to remove the passivant, and a reaction energy is negative where passivation gives energy off. An energy at an edge or at mid-gap has the Fermi level there in GaN, and each defect in its lowest held charge. Atoms keep their numbers in the clean stack, added ones follow those, and z runs across the layers. Each near atom is at its periodic image nearest the defect, so a bond may cross the cell's edge. An IAO charge is an atom's charge in our DFT code's intrinsic atomic orbitals.", "band_edges_eV": {"HSE06": {"GaN": {"valence": 0.0, "conduction": 3.21}, "amorphous Al₂SiO₅": {"valence": -0.95, "conduction": 4.77}}, "HISS": {"GaN": {"valence": 0.0, "conduction": 4.06}, "amorphous Al₂SiO₅": {"valence": -1.19, "conduction": 5.57}}, "TASK": {"GaN": {"valence": 0.0, "conduction": 3.11}, "amorphous Al₂SiO₅": {"valence": -0.77, "conduction": 5.75}}, "r²SCAN": {"GaN": {"valence": 0.0, "conduction": 2.36}, "amorphous Al₂SiO₅": {"valence": -0.7, "conduction": 3.91}}, "G₀W₀ from HSE06, in the bulk crystal, on HSE06's scale, with no like correction to the defect's levels": {"known_error": "G₀W₀'s edges aren't shown to be better than the hybrids'. It has no vertex terms or vibrations, its gap of Si is 1.41 eV, or 26% over the 1.12 measured at room temperature, and a start from r²SCAN made seven crystals' gaps 6 to 15% narrower.", "GaN": {"valence": -0.8, "conduction": 3.11}}}, "binding_energy_eV": {"against a free H atom": {"with both in charge 0": {"HSE06": 4.85, "HISS": 4.88, "r²SCAN": 4.79}, "at the valence edge": {"HSE06": 4.85, "HISS": 4.88, "r²SCAN": 4.79}, "at mid-gap": {"HSE06": 4.59, "HISS": 4.63, "r²SCAN": 4.43}, "at the conduction edge": {"HSE06": 2.99, "HISS": 2.61, "r²SCAN": 3.25}}, "against interstitial H, as found at one place 5.1 Å into the GaN": {"at the valence edge, where HSE06 gives that the charge +1": {"HSE06": 1.95, "r²SCAN": 2.39}, "at mid-gap, where HSE06 gives that the charge +1": {"HSE06": 3.29, "r²SCAN": 3.22}, "at the conduction edge, where HSE06 gives that the charge −1": {"HSE06": 2.41, "r²SCAN": 2.83}}}, "reaction_energy_at_mid-gap_eV": {"exchanging atoms with H₂ molecules": {"HSE06": -2.33, "HISS": -2.37, "r²SCAN": -2.1}}, "effect on the gap of GaN": {"bare, it has a deep level in the gap; with the passivant, it is neutral across the gap": ["HSE06", "HISS", "r²SCAN"]}, "lowest_held_charges_as_the_Fermi_level_rises_through_that_gap": {"bare": {"HSE06": ["0", "−1"], "HISS": ["0", "−1"], "TASK": ["0", "−1"], "r²SCAN": ["0", "−1"]}, "passivated": {"HSE06": ["0"], "HISS": ["0"], "r²SCAN": ["0"]}}, "charge_transition_levels_eV": {"bare": {"0/−1": {"HSE06": 1.34, "HISS": 1.78, "TASK": 0.78, "r²SCAN": 0.82}}, "passivated": "No deep level was found."}, "agreement_of_the_functionals": {"spread_of_the_binding_energy_at_mid-gap": "0.20 eV, or 4% of HSE06's binding energy", "all_give_the_reaction_with_the_elements_one_sign": true, "all_give_one_effect_on_the_gap": true}, "bare_at_mid-gap_in_HSE06": [{"charge": "−1", "net_spin_moment_mu_B": 0, "atoms": [{"atom": "N15", "bonds_angstrom": {"Ga24": 1.853, "Ga16": 1.854, "Ga30": 1.86}, "bond_angles_degrees": [111.2, 114.0, 114.0], "iao_charge": -0.92, "iao_charge_in_the_clean_stack": -0.82}], "largest_move_of_a_host_atom_angstrom": {"within 5 Å": 0.1, "beyond": 0.05}, "localised_orbitals": [{"eV": 0.83, "spin": "both", "filling": 1.0, "share_on_the_near_atoms": 0.9, "largest_shares": {"N15": 0.63}}], "included_correction_for_periodic_images_eV": 0.12}], "passivated_in_HSE06": [{"charge": "0", "net_spin_moment_mu_B": 0, "atoms": [{"atom": "N15", "bonds_angstrom": {"H168": 1.02, "Ga24": 1.945, "Ga16": 1.945, "Ga30": 1.953}, "bond_angles_degrees": [104.9, 105.6, 109.7, 110.1, 112.8, 113.2], "iao_charge": -0.82, "iao_charge_in_the_clean_stack": -0.82}, {"atom": "H168", "bonds_angstrom": {"N15": 1.02}, "iao_charge": 0.31, "iao_charge_in_the_clean_stack": 0.31}], "distances_across_the_defect_angstrom": {"N15–H168": 1.02}, "largest_move_of_a_host_atom_angstrom": {"within 5 Å": 0.0, "beyond": 0.0}, "included_correction_for_periodic_images_eV": 0.0, "near_atoms_angstrom": {"N15": [0.0, 0.04, 0.51], "H168": [0.0, -0.04, -0.51], "Ga24": [-1.36, 1.37, 0.92], "Ga30": [-0.45, -1.75, 1.15], "Ga16": [1.76, 0.55, 1.15], "O213": [-1.85, -0.43, -1.78], "O268": [1.82, -1.62, -1.66], "O188": [0.36, 2.11, -2.23], "N12": [-2.15, -2.23, 0.48], "N14": [0.9, -2.98, 0.5], "N1": [2.12, 2.3, 0.49], "N5": [3.09, -0.69, 0.48], "Al181": [-1.96, -2.14, -1.42], "Al194": [1.98, 2.2, -1.36], "Si262": [0.99, -2.95, -1.25], "N39": [-1.35, 1.33, 2.91], "N45": [-0.43, -1.73, 3.07], "N31": [1.75, 0.55, 3.06], "Ga60": [-0.03, 0.07, 3.65]}}], "hydrogen's_vibrations_in_r²SCAN": {"charge": "0", "stretches_with_only_that_bond's_atoms_moving_per_cm": [{"bond": "N15–H168", "length_angstrom": 1.022, "with_H": {"harmonic": 3415, "anharmonic_fundamental": 3265}, "with_D": {"harmonic": 2495, "anharmonic_fundamental": 2415}}], "harmonic_modes_of_its_H_with_all_other_atoms_held_per_cm": [925, 1005, 3308], "their_zero_point_energy_eV": {"H": 0.325, "D": 0.23}}, "run_times": ["r²SCAN relaxation in our DFT code, 29 runs (274 to 276 atoms): 105 to 699 s each on 16 vCPUs (AMD EPYC, AMD EPYC 9755, AMD EPYC 9R45, Intel Xeon, Intel Xeon 6975P-C, Intel Xeon Platinum 8259CL, Intel Xeon Platinum 8488C).", "search of the defect's forms with the learned potential PET-MAD, 4 runs (274 to 276 atoms): 164 to 590 s each on 16 vCPUs (AMD EPYC, Intel Xeon).", "r²SCAN single point with a search for lower states in our DFT code, 8 runs (274 to 276 atoms): 134 to 1,845 s each on 16 vCPUs (AMD EPYC, AMD EPYC 9755, Intel Xeon, Intel Xeon 6975P-C).", "r²SCAN rough single points on the proposed forms in our DFT code, 10 runs (274 to 276 atoms): 119 to 240 s each on 16 vCPUs (AMD EPYC, AMD EPYC 9755, Intel Xeon).", "HSE06 relaxation in our DFT code, 7 runs (274 to 276 atoms): 321 to 1,466 s each on 16 vCPUs (AMD EPYC, Intel Xeon, Intel Xeon Platinum 8488C).", "HSE06 single point with a search for lower states in our DFT code (275 atoms): 43 s on one H200.", "HSE06 relaxation in our DFT code, 2 runs (274 to 276 atoms): 739 to 969 s each on 32 vCPUs (AMD EPYC 9755, Intel Xeon).", "HSE06 single point with a search for lower states in our DFT code, 7 runs (274 to 276 atoms): 1,349 to 2,276 s each on 32 vCPUs (AMD EPYC 9755, Intel Xeon).", "HISS single point with a search for lower states in our DFT code, 3 runs (274 to 275 atoms): 878 to 1,142 s each on 32 vCPUs (AMD EPYC, Intel Xeon).", "HISS single point with a search for lower states in our DFT code (275 atoms): 75 s on one H100.", "TASK single point with a search for lower states in our DFT code, 3 runs (274 to 275 atoms): 131 to 450 s each on 16 vCPUs (AMD EPYC, Intel Xeon).", "relaxations with a learned potential, and not DFT, 7 runs (275 to 276 atoms): 7 to 17 s each on one shared H100.", "r²SCAN displacements of hydrogen in our DFT code (275 atoms): 2,366 s on 16 vCPUs (Intel Xeon)."]}